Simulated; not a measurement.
{"formula": "Tl3Pm2ErTe6", "space_group": "C2/m", "property": "band gap", "method": {"name": "HSE06, without phonons or spin–orbit coupling, but for the values that name the coupling", "program": "our DFT code", "known_error": "In our tests on six semiconductors with 4f electrons in the core, HSE06's gap was narrower than the measured one, mostly an edge of absorption, by 0.35 eV on average and by up to 0.6."}, "notes": ["Real 4f levels can lie within the gap, and absorb light below it.", "Coordinates of k are in the reciprocal axes of the conventional cell.", "The remaining notes are on the crystal's structure and ground state.", "Pm and Er are calculated as trivalent, with their 4f electrons held in the core, so those moments and levels are left out. Their PAW files are pslibrary's, regenerated with an added f projector that was set by agreement with VASP.", "The ground state's values with spin–orbit coupling are our DFT code's without it, plus the changes that VASP finds in r²SCAN, since our DFT code can't add it with our PAW files that hold 4f electrons in the core."], "caution": "The crystal's structure or ground state is in some doubt; see the notes after the results.", "values": {"band_gap_eV": 0.93, "gap_type": "indirect", "valence_top_at": "zone-boundary point k = (0, 0, 0.5)", "conduction_bottom_at": "zone-boundary point k = (0.5, 0.5, −0.5)", "least_direct_gap_eV": 1.66, "least_direct_gap_at": "zone-boundary point k = (0, 0, 0.5)", "band_gap_with_spin_orbit_eV": 0.81, "least_direct_gap_with_spin_orbit_eV": 1.45}, "structure": {"cell": {"a": 7.723, "b": 13.374, "c": 8.481, "beta": 107.66}, "sites": [["Tl", "2a", 0, 0, 0], ["Tl", "4g", 0, 0.3304, 0], ["Pm", "4h", 0, 0.1662, 0.5], ["Er", "2d", 0, 0.5, 0.5], ["Te", "4i", 0.2487, 0, 0.7207], ["Te", "8j", 0.235, 0.3375, 0.7179]], "relaxed_in": "r²SCAN+rVV10", "starting_structure": "a calculated one from the Alexandria database"}, "ground_state": {"method": "r²SCAN+rVV10", "program": "our DFT code", "energy_above_hull_meV_per_atom": 2, "band_gap_eV": 0.71, "band_gap_with_spin_orbit_eV": 0.6, "magnetic_order_without_4f_moments": "none"}, "notes_on_the_results": {"notes": ["The gap with spin–orbit coupling is HSE06's, less the 0.12 eV that the coupling takes from the gap in VASP's r²SCAN on this structure. That is only an estimate, and may be too wide, since VASP's band edges weren't searched for. The least direct gap with it is estimated in the same way. The coupling can't be added in our DFT code, since our PAW files with 4f electrons in the core are only scalar-relativistic.", "The remaining notes are on the crystal's structure and ground state.", "The ground state's band edges weren't searched for again with spin–orbit coupling, so its gap with that may be too wide."]}, "run_times": {"this_property": ["Our DFT code, HSE06 single point with band energies (12 atoms, 36 k-points, bands at 4 k-points): 93 s on 32 vCPUs (AMD EPYC)."]}}